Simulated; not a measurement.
{"formula": "Cu2O3", "space_group": "Ia-3", "property": "orbital make-up of the electronic states", "method": {"name": "r²SCAN, with Löwdin's projections of the states", "program": "our DFT code", "known_error": "In our tests on 61 crystals, our DFT code and VASP agreed within 0.05 eV on a centre and 1 point on a share nine times in ten, but another choice of orbitals often changes a share by 10 to 60% of itself, and typically moves a centre by 0.1 eV, or by 0.3 for an early metal's d and 0.7 for a metal's p."}, "notes": ["Our DFT code projects the states on free atoms' orbitals, made orthogonal by Löwdin's method, and our own script averages over energy, so counts and shares are approximate.", "A shell's centre is the mean energy of the middle 80% of its filled states, over all its element's atoms, and its marks are the means around their 10% and 90% points. Its count includes its share of the bonds, so a formally empty shell has one too.", "What a shell has below the lowest energy that is counted, as in the 2s bands of N, O and F, is left out, so its count can be short.", "Energies are from the Fermi level, and states are counted down to −12 eV. A shell may have gaps between its marks, so its centre is a mean and needn't be a level. Weight in a distant band can pull a mark far out, and the centre too.", "Densities of states are of both spins, and are converged to about 5%, except beside narrow peaks and in dips. Those at the Fermi level are averaged over about 0.1 eV, so beside a steep edge they take in its tail.", "The rest of the states lies in shells that aren't named, such as most elements' outer s, or in no orbital, as between the atoms. Most metals' empty p shells aren't projected on, so their neighbours' counts and shares take in part of that weight.", "The remaining notes are on the crystal's structure and ground state.", "Without a U, r²SCAN can turn an insulating oxide or halide with moments into a metal.", "r²SCAN can give a metal moments that are too large, or that the real one lacks, and can choose the wrong order."], "caution": "The crystal's structure or ground state is in some doubt; see the notes after the results.", "values": {"filled_shells": {"Cu 3d": {"electrons_per_atom": 9.0, "centre_eV": -3.24, "lower_mark_eV": -5.9, "upper_mark_eV": -1.2}, "O 2p": {"electrons_per_atom": 4.9, "centre_eV": -3.88, "lower_mark_eV": -6.5, "upper_mark_eV": -0.8}}, "states_at_the_fermi_level_per_eV_per_atom": 0.47, "mean_states_per_eV_per_atom_in_ranges_from_the_fermi_level": {"−1.5 to 0 eV": 0.74, "−0.3 to 0 eV": 0.63, "0 to 0.3 eV": 0.51, "0 to 1.5 eV": 0.53}, "shares_at_the_fermi_level_percent": {"O 2p": 57, "Cu 3d": 39, "the rest": 3}, "states_at_the_fermi_level_per_eV_per_atom_of_its_element": {"Cu 3d": 0.46, "O 2p": 0.45}}, "structure": {"cell": {"a": 9.205}, "sites": [["Cu", "8a", 0, 0, 0], ["Cu", "24d", 0.2848, 0, 0.25], ["O", "48e", 0.0842, 0.127, 0.6487]], "relaxed_in": "r²SCAN", "starting_structure": "a calculated one from the Alexandria database"}, "ground_state": {"method": "r²SCAN", "program": "our DFT code", "energy_above_hull_meV_per_atom": 92, "magnetic_order": "antiferromagnetic"}, "notes_on_the_results": {"notes": ["Within 1.5 eV of the Fermi level the density of states, per eV and atom and averaged over about 0.1 eV, is highest (1.02) at −1.30 eV. Within 1.5 eV of the Fermi level it is lowest (0.30) at the upper end of that range.", "The remaining notes are on the crystal's structure and ground state.", "Another structure of this formula, one from the Materials Project in space group Fdd2, lies 19 meV per atom below the crystal.", "In its magnetic order, a distortion shifts atoms by up to 0.01 Å, which is averaged out in the structure that is given."]}, "run_times": {"this_property": ["Our DFT code, r²SCAN single point with density of states (40 atoms, 6×6×6 k-mesh, 10×10×10 k-mesh for the density of states, spin-polarised): 16 min on 16 vCPUs (Intel Xeon)."]}}